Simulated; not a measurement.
{"material": "amorphous La₀.₇B₀.₃O₁.₅ on Si", "family": "amorphous insulators on silicon, germanium and other cubic channels", "design": {"channel": "Si", "host": "La", "guest": "B", "share": 0.3, "nitrogen": 0}, "what": "one periodic stack of amorphous La₀.₇B₀.₃O₁.₅ and Si(001), with two interfaces", "formula": "La31B13O82Si88", "method": "A stack is periodic, with two abrupt interfaces on Si(001), and has no native oxide, interlayer, hydrogen or fixed charge. The insulator has just enough extra anions to take the electrons of the faces' cut bonds. The insulator was melted and quenched between the faces by the learned potential PET-MAD, with every mass set to 25 u, under restraints that keep the channel whole, its back bonds free of anions, the anions apart and the film unpolarised. Then r²SCAN relaxed it for up to about eight steps at one k-point, with the channel's inner planes held, and lined up the two sides by the potentials at their atoms. The insulator's edges are medians over 6 cells of the glass alone, which PET-MAD quenched and r²SCAN relaxed. They are from PBE0 with 1/ε∞ of exact exchange, in one snapshot of PET-MAD's zero-point and 300 K vibrations. The channel's edges are HSE06's at r²SCAN's lattice, with the valence edge raised as spin–orbit coupling raises r²SCAN's. The code is our DFT code, but for the channel's lattice and spin–orbit shift and the glass's ε∞, which are VASP's.", "check_against_measurements": {"summary": "This method failed its check, against internal photoemission from one group on 12 channels and photoemission from seven groups on silicon. Between channels, a change in the insulator's conduction edge over the channel's valence edge was 0.68 eV off (root mean square), where 0.5 was allowed and predicting no change gives 0.70. A change of insulator was 0.69 eV off for electrons, against 0.64, and 0.87 for holes, against 0.92. Without silica, both were about twice as far off as predicting no change. Against internal photoemission, the conduction edges of insulators other than silica lay 0.5 eV too low on silicon, on average, and 0.5 eV too high on germanium. Barriers for holes were 0.7 eV too high on average, and Al₂O₃'s and HfO₂'s on silicon 0.9 to 2.3 eV too high. Nine of the alloy channels weren't compared, SiGe among them. The channel's gap, which the barrier for electrons subtracts, is unchecked, as are the density, the permittivity and the bonds.", "properties": {}}, "caveats": ["The potential feels no long-range field, and it sets where the ions near the interface end up, and so the interface's dipole. Melting eight pairs again in r²SCAN moved their mean barriers by up to 0.7 eV, and the standard errors leave that out.", "A stack has a gap if r²SCAN gives it over 0.3 eV at its one k-point. The others are averaged in, and the mean is unsound if they are the majority.", "By our own rule, a cell is partly crystallised if its cations' strongest Bragg peak is over half a perfect crystal's. Glassy ones have 0.15 to 0.4 of it, and some lie between.", "The hybrid's gaps of these glasses can miss those of real films by about 2 eV either way. Silica's is 9.9 eV against a measured 8.9 (Afanas'ev and Stesmans, 2000)."], "against_photoemission": "This very pair wasn't compared. In the check's AlLaO₃ on Si, the insulator's conduction edge over the channel's valence edge is within 0.1 eV of one group's measured value, and the barrier for holes is 0.36 eV above what follows from that group's gap of the insulator. In the check's LaLuO₃ on Si, the insulator's conduction edge over the channel's valence edge is 0.12 eV below one group's measured value, and the barrier for holes is 0.21 eV above what follows from that group's gap of the insulator. In the check's LaScO₃ on Si, the insulator's conduction edge over the channel's valence edge is 0.18 eV below one group's measured value, and the barrier for holes is within 0.1 eV of what follows from that group's gap of the insulator. This design may miss by another amount.", "this_stack": {"electron_barrier_ev": 2.744, "hole_barrier_ev": 2.141, "r2scan_gap_at_one_k_point_ev": 0.182}, "mean_of_all_stacks": {"electron_barrier_ev": 2.411, "hole_barrier_ev": 2.474, "percent_with_a_gap": 70.0}, "partly_crystallised": false, "strongest_bragg_peak_of_the_cations": 0.154, "mean_atom_of_the_channel_faces": {"bonds_to_insulator_anions": 1.875, "bonds_to_insulator_cations": 0.0, "bonds_along_the_face": 0.125, "share_with_under_four_bonds": 0.0}, "largest_force_left_ev_angstrom": 0.206, "quench_ps": 13.8, "structure_from_learned_potential": {"lattice_angstrom": [[10.88, 0.0, 0.0], [0.0, 10.88, 0.0], [0.0, 0.0, 31.404]], "sites_fractional": [["Si", 0.9895, 0.9737, 0.431], ["Si", 0.2795, 0.2563, 0.4355], ["Si", 0.0439, 0.5325, 0.435], ["Si", 0.2114, 0.697, 0.437], ["Si", 0.5141, 0.0171, 0.4317], ["Si", 0.7223, 0.2291, 0.4289], ["Si", 0.4802, 0.475, 0.4322], ["Si", 0.7766, 0.7674, 0.4296], ["Si", 0.1313, 0.3713, 0.3933], ["Si", 0.3779, 0.1232, 0.387], ["Si", 0.1317, 0.8606, 0.3914], ["Si", 0.3681, 0.618, 0.3911], ["Si", 0.6211, 0.3741, 0.3869], ["Si", 0.8765, 0.121, 0.3896], ["Si", 0.6235, 0.871, 0.3901], ["Si", 0.8863, 0.6202, 0.3904], ["Si", 0.0016, 0.2516, 0.3483], ["Si", 0.2486, 0.9955, 0.3473], ["Si", 0.0012, 0.7494, 0.3458], ["Si", 0.2479, 0.4954, 0.3465], ["Si", 0.4984, 0.2496, 0.3442], ["Si", 0.7486, 0.9976, 0.3463], ["Si", 0.4959, 0.7461, 0.3481], ["Si", 0.7528, 0.5008, 0.3472], ["Si", 0.125, 0.125, 0.3031], ["Si", 0.375, 0.375, 0.3031], ["Si", 0.125, 0.625, 0.3031], ["Si", 0.375, 0.875, 0.3031], ["Si", 0.625, 0.125, 0.3031], ["Si", 0.875, 0.375, 0.3031], ["Si", 0.625, 0.625, 0.3031], ["Si", 0.875, 0.875, 0.3031], ["Si", 0.0, 0.0, 0.2598], ["Si", 0.25, 0.25, 0.2598], ["Si", 0.0, 0.5, 0.2598], ["Si", 0.25, 0.75, 0.2598], ["Si", 0.5, 0.0, 0.2598], ["Si", 0.75, 0.25, 0.2598], ["Si", 0.5, 0.5, 0.2598], ["Si", 0.75, 0.75, 0.2598], ["Si", 0.125, 0.375, 0.2165], ["Si", 0.375, 0.125, 0.2165], ["Si", 0.125, 0.875, 0.2165], ["Si", 0.375, 0.625, 0.2165], ["Si", 0.625, 0.375, 0.2165], ["Si", 0.875, 0.125, 0.2165], ["Si", 0.625, 0.875, 0.2165], ["Si", 0.875, 0.625, 0.2165], ["Si", 0.0, 0.25, 0.1732], ["Si", 0.25, 0.0, 0.1732], ["Si", 0.0, 0.75, 0.1732], ["Si", 0.25, 0.5, 0.1732], ["Si", 0.5, 0.25, 0.1732], ["Si", 0.75, 0.0, 0.1732], ["Si", 0.5, 0.75, 0.1732], ["Si", 0.75, 0.5, 0.1732], ["Si", 0.125, 0.125, 0.1299], ["Si", 0.375, 0.375, 0.1299], ["Si", 0.125, 0.625, 0.1299], ["Si", 0.375, 0.875, 0.1299], ["Si", 0.625, 0.125, 0.1299], ["Si", 0.875, 0.375, 0.1299], ["Si", 0.625, 0.625, 0.1299], ["Si", 0.875, 0.875, 0.1299], ["Si", 0.9974, 0.0016, 0.0864], ["Si", 0.2481, 0.2518, 0.0874], ["Si", 0.999, 0.5009, 0.083], ["Si", 0.2478, 0.7526, 0.0852], ["Si", 0.5018, 0.9972, 0.085], ["Si", 0.7519, 0.2485, 0.085], ["Si", 0.501, 0.502, 0.0876], ["Si", 0.7536, 0.7447, 0.0843], ["Si", 0.1317, 0.3768, 0.0405], ["Si", 0.3685, 0.1235, 0.0452], ["Si", 0.1188, 0.8785, 0.0423], ["Si", 0.3818, 0.6297, 0.0434], ["Si", 0.6268, 0.38, 0.0442], ["Si", 0.8745, 0.1213, 0.0392], ["Si", 0.6284, 0.8702, 0.0404], ["Si", 0.8742, 0.6205, 0.0355], ["Si", 0.0243, 0.2303, 0.9984], ["Si", 0.2271, 0.0219, 0.9998], ["Si", 0.9875, 0.7691, 0.9952], ["Si", 0.2906, 0.4819, 0.9999], ["Si", 0.4826, 0.2649, 0.0064], ["Si", 0.7731, 0.9667, 0.9954], ["Si", 0.5203, 0.7297, 0.9959], ["Si", 0.7205, 0.5125, 0.9921], ["La", 0.7416, 0.4819, 0.517], ["O", 0.0088, 0.4457, 0.8024], ["La", 0.5562, 0.4872, 0.7733], ["O", 0.7806, 0.1687, 0.751], ["B", 0.0055, 0.918, 0.5877], ["O", 0.1293, 0.9346, 0.5811], ["O", 0.8647, 0.4617, 0.6615], ["B", 0.9836, 0.4672, 0.6458], ["O", 0.3174, 0.185, 0.899], ["O", 0.0602, 0.5652, 0.6564], ["O", 0.2826, 0.4419, 0.5408], ["O", 0.9074, 0.677, 0.8655], ["La", 0.2104, 0.0398, 0.8489], ["La", 0.7508, 0.2282, 0.9359], ["La", 0.2319, 0.5428, 0.8157], ["La", 0.0782, 0.8256, 0.7715], ["La", 0.9085, 0.5418, 0.7358], ["O", 0.5527, 0.1953, 0.9687], ["B", 0.6791, 0.2326, 0.7362], ["O", 0.1378, 0.6266, 0.7533], ["O", 0.4431, 0.4247, 0.6764], ["O", 0.6188, 0.5285, 0.8496], ["La", 0.401, 0.8581, 0.7246], ["O", 0.9707, 0.8131, 0.6104], ["O", 0.723, 0.0095, 0.9488], ["O", 0.2582, 0.7339, 0.484], ["O", 0.3382, 0.6706, 0.6823], ["La", 0.4914, 0.0168, 0.9241], ["O", 0.8282, 0.9595, 0.8139], ["O", 0.6088, 0.7928, 0.7001], ["O", 0.0565, 0.7335, 0.9522], ["O", 0.4356, 0.6578, 0.7764], ["B", 0.0663, 0.9882, 0.696], ["O", 0.5383, 0.6508, 0.6481], ["La", 0.6526, 0.1035, 0.8215], ["O", 0.4182, 0.06, 0.6933], ["O", 0.767, 0.4559, 0.7816], ["O", 0.8909, 0.5276, 0.5618], ["La", 0.2621, 0.086, 0.6333], ["O", 0.4681, 0.7772, 0.9508], ["B", 0.6992, 0.7631, 0.5145], ["O", 0.3858, 0.8312, 0.5579], ["O", 0.5792, 0.2526, 0.7626], ["B", 0.4314, 0.8754, 0.5957], ["O", 0.5507, 0.9154, 0.6008], ["O", 0.0355, 0.0206, 0.4768], ["O", 0.3226, 0.4036, 0.7655], ["O", 0.6588, 0.5761, 0.7057], ["O", 0.2858, 0.276, 0.676], ["O", 0.9126, 0.9902, 0.5726], ["La", 0.9055, 0.2213, 0.671], ["La", 0.5886, 0.0946, 0.6447], ["O", 0.6108, 0.188, 0.8867], ["La", 0.4177, 0.2883, 0.541], ["O", 0.4005, 0.1789, 0.8297], ["O", 0.3544, 0.3758, 0.8655], ["O", 0.2872, 0.8933, 0.7875], ["B", 0.3936, 0.322, 0.6588], ["La", 0.0483, 0.4101, 0.5503], ["O", 0.5767, 0.438, 0.5636], ["O", 0.3515, 0.9105, 0.878], ["O", 0.9776, 0.2891, 0.9535], ["O", 0.2638, 0.5346, 0.9521], ["La", 0.4138, 0.6197, 0.5368], ["B", 0.0329, 0.657, 0.8681], ["La", 0.4713, 0.8051, 0.8292], ["O", 0.2546, 0.1921, 0.4803], ["O", 0.6471, 0.688, 0.5436], ["La", 0.499, 0.511, 0.905], ["O", 0.0313, 0.3659, 0.6247], ["La", 0.9939, 0.2423, 0.7824], ["O", 0.8928, 0.7501, 0.7457], ["B", 0.367, 0.2478, 0.8645], ["B", 0.7629, 0.2243, 0.5757], ["O", 0.3498, 0.6175, 0.6101], ["La", 0.1688, 0.7534, 0.6324], ["La", 0.1656, 0.3552, 0.9174], ["O", 0.3864, 0.3616, 0.4454], ["O", 0.0809, 0.5433, 0.8804], ["La", 0.8385, 0.473, 0.8493], ["O", 0.7719, 0.2871, 0.4721], ["O", 0.7488, 0.2569, 0.6175], ["O", 0.0777, 0.2341, 0.8627], ["O", 0.873, 0.8785, 0.4412], ["O", 0.8643, 0.2593, 0.552], ["O", 0.2864, 0.9583, 0.9588], ["O", 0.6772, 0.2661, 0.6941], ["La", 0.641, 0.4388, 0.6385], ["O", 0.064, 0.0697, 0.6623], ["O", 0.9857, 0.0006, 0.7288], ["La", 0.224, 0.4778, 0.7046], ["O", 0.8602, 0.231, 0.8634], ["O", 0.5331, 0.5268, 0.4761], ["O", 0.1331, 0.133, 0.9828], ["O", 0.8765, 0.8652, 0.98], ["O", 0.4385, 0.9712, 0.4716], ["O", 0.3525, 0.8849, 0.6304], ["La", 0.2536, 0.7538, 0.9229], ["La", 0.357, 0.1904, 0.7534], ["O", 0.9795, 0.0509, 0.8847], ["O", 0.172, 0.1339, 0.7833], ["O", 0.1546, 0.8939, 0.6957], ["O", 0.3206, 0.1136, 0.5639], ["O", 0.9949, 0.4867, 0.4804], ["O", 0.7357, 0.4479, 0.9454], ["O", 0.448, 0.2655, 0.6241], ["O", 0.7607, 0.9906, 0.6598], ["O", 0.369, 0.6389, 0.8708], ["O", 0.7357, 0.8783, 0.5233], ["B", 0.4082, 0.6436, 0.6471], ["O", 0.6116, 0.6149, 0.9802], ["La", 0.7546, 0.8429, 0.6018], ["La", 0.8309, 0.8867, 0.8806], ["La", 0.7674, 0.9187, 0.7386], ["O", 0.0225, 0.3405, 0.7189], ["O", 0.6267, 0.116, 0.444], ["La", 0.8278, 0.0741, 0.5102], ["La", 0.257, 0.9729, 0.513], ["B", 0.97, 0.1706, 0.8727], ["O", 0.676, 0.146, 0.5588], ["B", 0.6037, 0.675, 0.6881], ["O", 0.7301, 0.7066, 0.4747], ["O", 0.5612, 0.9493, 0.7739], ["O", 0.1129, 0.7449, 0.8514], ["O", 0.6213, 0.9232, 0.8696], ["O", 0.3875, 0.3694, 0.9845]]}, "structure_after_r2scan": {"lattice_angstrom": [[10.88, 0.0, 0.0], [0.0, 10.88, 0.0], [0.0, 0.0, 31.404]], "sites_fractional": [["Si", 0.9905, 0.9786, 0.433], ["Si", 0.2801, 0.2624, 0.4371], ["Si", 0.0441, 0.5383, 0.4358], ["Si", 0.2101, 0.7022, 0.4389], ["Si", 0.5151, 0.0228, 0.4342], ["Si", 0.7206, 0.2362, 0.4297], ["Si", 0.4807, 0.4799, 0.4338], ["Si", 0.7776, 0.7743, 0.4318], ["Si", 0.1303, 0.3754, 0.3935], ["Si", 0.3769, 0.1264, 0.3878], ["Si", 0.1321, 0.8644, 0.3921], ["Si", 0.3674, 0.6232, 0.3922], ["Si", 0.6202, 0.3793, 0.3869], ["Si", 0.8759, 0.1252, 0.3905], ["Si", 0.6233, 0.8751, 0.391], ["Si", 0.8848, 0.6239, 0.391], ["Si", 0.0024, 0.2525, 0.3489], ["Si", 0.2495, 0.9971, 0.348], ["Si", 0.0019, 0.7515, 0.3467], ["Si", 0.25, 0.4974, 0.3473], ["Si", 0.499, 0.2508, 0.3452], ["Si", 0.7498, 0.9998, 0.3474], ["Si", 0.4968, 0.7479, 0.3489], ["Si", 0.7537, 0.5031, 0.3475], ["Si", 0.125, 0.125, 0.3031], ["Si", 0.375, 0.375, 0.3031], ["Si", 0.125, 0.625, 0.3031], ["Si", 0.375, 0.875, 0.3031], ["Si", 0.625, 0.125, 0.3031], ["Si", 0.875, 0.375, 0.3031], ["Si", 0.625, 0.625, 0.3031], ["Si", 0.875, 0.875, 0.3031], ["Si", 0.0, 0.0, 0.2598], ["Si", 0.25, 0.25, 0.2598], ["Si", 0.0, 0.5, 0.2598], ["Si", 0.25, 0.75, 0.2598], ["Si", 0.5, 0.0, 0.2598], ["Si", 0.75, 0.25, 0.2598], ["Si", 0.5, 0.5, 0.2598], ["Si", 0.75, 0.75, 0.2598], ["Si", 0.125, 0.375, 0.2165], ["Si", 0.375, 0.125, 0.2165], ["Si", 0.125, 0.875, 0.2165], ["Si", 0.375, 0.625, 0.2165], ["Si", 0.625, 0.375, 0.2165], ["Si", 0.875, 0.125, 0.2165], ["Si", 0.625, 0.875, 0.2165], ["Si", 0.875, 0.625, 0.2165], ["Si", 0.0, 0.25, 0.1732], ["Si", 0.25, 0.0, 0.1732], ["Si", 0.0, 0.75, 0.1732], ["Si", 0.25, 0.5, 0.1732], ["Si", 0.5, 0.25, 0.1732], ["Si", 0.75, 0.0, 0.1732], ["Si", 0.5, 0.75, 0.1732], ["Si", 0.75, 0.5, 0.1732], ["Si", 0.125, 0.125, 0.1299], ["Si", 0.375, 0.375, 0.1299], ["Si", 0.125, 0.625, 0.1299], ["Si", 0.375, 0.875, 0.1299], ["Si", 0.625, 0.125, 0.1299], ["Si", 0.875, 0.375, 0.1299], ["Si", 0.625, 0.625, 0.1299], ["Si", 0.875, 0.875, 0.1299], ["Si", 0.9959, 0.0031, 0.0872], ["Si", 0.2474, 0.2528, 0.0885], ["Si", 0.999, 0.501, 0.084], ["Si", 0.2474, 0.7523, 0.0863], ["Si", 0.5003, 0.9981, 0.0861], ["Si", 0.7517, 0.249, 0.086], ["Si", 0.4996, 0.503, 0.0884], ["Si", 0.7513, 0.7451, 0.0846], ["Si", 0.1309, 0.3764, 0.042], ["Si", 0.3682, 0.1251, 0.0469], ["Si", 0.1191, 0.8786, 0.0448], ["Si", 0.3769, 0.6278, 0.0443], ["Si", 0.6272, 0.3808, 0.0463], ["Si", 0.8716, 0.1227, 0.0403], ["Si", 0.6212, 0.8692, 0.0415], ["Si", 0.8741, 0.6204, 0.0371], ["Si", 0.0251, 0.2303, 0.0006], ["Si", 0.2274, 0.021, 0.0029], ["Si", 0.9847, 0.7733, 0.9986], ["Si", 0.2869, 0.4794, 0.0006], ["Si", 0.4836, 0.267, 0.0091], ["Si", 0.7657, 0.9679, 0.9981], ["Si", 0.5149, 0.7252, 0.9971], ["Si", 0.721, 0.5118, 0.9949], ["La", 0.7482, 0.496, 0.5175], ["O", 0.0139, 0.4532, 0.8095], ["La", 0.5518, 0.5126, 0.7663], ["O", 0.7761, 0.1891, 0.7512], ["B", 0.0025, 0.9412, 0.5896], ["O", 0.1267, 0.9561, 0.5826], ["O", 0.8596, 0.4829, 0.6584], ["B", 0.9796, 0.4899, 0.644], ["O", 0.3065, 0.1963, 0.8993], ["O", 0.0518, 0.59, 0.6563], ["O", 0.2883, 0.4539, 0.5416], ["O", 0.8958, 0.692, 0.8694], ["La", 0.2148, 0.0497, 0.844], ["La", 0.7502, 0.228, 0.936], ["La", 0.2102, 0.5512, 0.8157], ["La", 0.0746, 0.8425, 0.7692], ["La", 0.8984, 0.5659, 0.7315], ["O", 0.5539, 0.1956, 0.9721], ["B", 0.6757, 0.2554, 0.7365], ["O", 0.1244, 0.6408, 0.7531], ["O", 0.4451, 0.4433, 0.6816], ["O", 0.6066, 0.5464, 0.8482], ["La", 0.4056, 0.8795, 0.7229], ["O", 0.9669, 0.8395, 0.6136], ["O", 0.7092, 0.0062, 0.9524], ["O", 0.2555, 0.7413, 0.4859], ["O", 0.3318, 0.6893, 0.6828], ["La", 0.4843, 0.0286, 0.9236], ["O", 0.8268, 0.987, 0.8154], ["O", 0.617, 0.82, 0.6937], ["O", 0.0562, 0.7403, 0.9561], ["O", 0.4615, 0.6968, 0.7681], ["B", 0.0625, 0.01, 0.6953], ["O", 0.5305, 0.6695, 0.6479], ["La", 0.6442, 0.1218, 0.821], ["O", 0.4194, 0.0871, 0.6938], ["O", 0.7636, 0.4804, 0.779], ["O", 0.8992, 0.5403, 0.5612], ["La", 0.2608, 0.1066, 0.635], ["O", 0.4593, 0.7575, 0.9509], ["B", 0.7021, 0.7775, 0.5169], ["O", 0.3791, 0.843, 0.5614], ["O", 0.5769, 0.2753, 0.7635], ["B", 0.4286, 0.8939, 0.5977], ["O", 0.5472, 0.9364, 0.601], ["O", 0.0369, 0.026, 0.4786], ["O", 0.3178, 0.4316, 0.7654], ["O", 0.6647, 0.6036, 0.7026], ["O", 0.2843, 0.299, 0.6766], ["O", 0.9109, 0.0137, 0.5739], ["La", 0.899, 0.2421, 0.6706], ["La", 0.5855, 0.1189, 0.6435], ["O", 0.6037, 0.1917, 0.8885], ["La", 0.4256, 0.3014, 0.5416], ["O", 0.3951, 0.1921, 0.8306], ["O", 0.3369, 0.3869, 0.8657], ["O", 0.2858, 0.9057, 0.7874], ["B", 0.3939, 0.3458, 0.6609], ["La", 0.0545, 0.419, 0.5506], ["O", 0.5771, 0.4557, 0.5638], ["O", 0.3431, 0.9197, 0.8791], ["O", 0.9801, 0.2974, 0.9571], ["O", 0.2558, 0.5295, 0.953], ["La", 0.4183, 0.632, 0.539], ["B", 0.0218, 0.6794, 0.8702], ["La", 0.4672, 0.8165, 0.8282], ["O", 0.2515, 0.1997, 0.4817], ["O", 0.6515, 0.704, 0.5469], ["La", 0.487, 0.5236, 0.9027], ["O", 0.0343, 0.3884, 0.6255], ["La", 0.9863, 0.2571, 0.7829], ["O", 0.886, 0.7723, 0.7473], ["B", 0.355, 0.2598, 0.8651], ["B", 0.7592, 0.2429, 0.5752], ["O", 0.3419, 0.6262, 0.6117], ["La", 0.1673, 0.7734, 0.6313], ["La", 0.1444, 0.3702, 0.913], ["O", 0.3883, 0.3654, 0.4467], ["O", 0.0773, 0.5706, 0.8841], ["La", 0.8231, 0.4942, 0.8476], ["O", 0.7691, 0.2971, 0.4726], ["O", 0.7443, 0.2771, 0.6169], ["O", 0.0611, 0.2152, 0.8632], ["O", 0.8758, 0.8828, 0.4433], ["O", 0.8622, 0.2751, 0.5522], ["O", 0.2919, 0.9556, 0.9634], ["O", 0.6743, 0.2923, 0.6948], ["La", 0.6366, 0.4584, 0.638], ["O", 0.062, 0.0957, 0.663], ["O", 0.9821, 0.0206, 0.7285], ["La", 0.2143, 0.4972, 0.7027], ["O", 0.8498, 0.269, 0.8603], ["O", 0.5341, 0.5326, 0.4774], ["O", 0.1289, 0.1272, 0.9865], ["O", 0.8733, 0.8692, 0.9852], ["O", 0.4402, 0.9783, 0.4742], ["O", 0.3532, 0.9052, 0.6333], ["La", 0.2459, 0.7604, 0.9219], ["La", 0.356, 0.2182, 0.7525], ["O", 0.9111, 0.0903, 0.899], ["O", 0.1717, 0.1561, 0.7813], ["O", 0.1499, 0.9152, 0.6942], ["O", 0.3245, 0.129, 0.5659], ["O", 0.9928, 0.4912, 0.4806], ["O", 0.738, 0.4483, 0.9486], ["O", 0.4485, 0.2944, 0.6254], ["O", 0.7606, 0.0239, 0.6606], ["O", 0.3568, 0.6491, 0.8683], ["O", 0.7355, 0.8944, 0.5243], ["B", 0.4013, 0.6589, 0.6478], ["O", 0.6155, 0.617, 0.9849], ["La", 0.7516, 0.8682, 0.6036], ["La", 0.8173, 0.9008, 0.8805], ["La", 0.7651, 0.9427, 0.7377], ["O", 0.013, 0.3647, 0.7203], ["O", 0.6261, 0.1231, 0.4456], ["La", 0.8274, 0.0894, 0.5105], ["La", 0.2559, 0.9863, 0.5158], ["B", 0.9412, 0.1882, 0.8742], ["O", 0.6706, 0.1669, 0.5583], ["B", 0.6055, 0.7002, 0.6847], ["O", 0.7317, 0.7172, 0.4775], ["O", 0.5607, 0.9695, 0.7736], ["O", 0.0962, 0.7713, 0.8531], ["O", 0.6115, 0.9334, 0.8694], ["O", 0.3903, 0.3725, 0.9881]]}, "definitions": "The barrier for holes is the channel's valence edge less the insulator's, and that for electrons is the insulator's conduction edge less the channel's. By our own rule, the glass's valence edge passes over one filled level for every 20 anions, which in oxides usually puts it 0.2 to 0.7 eV under the highest, and with nitrogen can put it further. Its conduction edge passes over up to as many empty levels that are spread over fewer than ten atoms.", "run_times": ["r²SCAN and HSE06 on the channel's crystal in our DFT code (8 atoms): 26 s on 16 vCPUs (Intel Xeon).", "melt, quench and vibrations of the glass with PET-MAD, 6 runs (100 atoms): 1,218 to 2,133 s each on 4 vCPUs (AMD EPYC, Intel Xeon).", "r²SCAN relaxation of the glass in our DFT code, 6 runs (100 atoms): 133 to 934 s each on 16 vCPUs (AMD EPYC, Intel Xeon).", "levels of the glass in our DFT code, once with HSE06 and twice with dielectric-dependent PBE0, 6 runs (100 atoms): 219 to 405 s each on 16 vCPUs (AMD EPYC, Intel Xeon).", "melt and quench of the insulator on the channel with PET-MAD, 10 runs (214 atoms): 681 to 6,609 s each on 16 vCPUs (AMD EPYC, Intel Xeon).", "r²SCAN relaxation of the stack in our DFT code, 10 runs (214 atoms): 120 to 670 s each on 16 vCPUs (AMD EPYC, Intel Xeon)."]}